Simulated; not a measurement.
{"formula": "CoAuSn4", "space_group": "P4/mmm", "property": "magnetic moments under pressure", "method": {"name": "r²SCAN, from cells of slightly less and more volume with the shape and atoms relaxed, at 0 K", "program": "dft", "known_error": "In our tests of r²SCAN on three strongly magnetic metals, the net moment's fall with pressure was within 12% of the measured one in two of them, but three times too small in YFe₂, and in 29 crystals whose d ln m/d ln V was 1 or more, another meta-GGA found no magnetic order in half, and typically differed by a factor of two in the rest."}, "notes": ["The values leave out spin–orbit coupling.", "The remaining notes are on the crystal's structure and ground state.", "r²SCAN puts the magnetic metals Cr, Fe and Co too low in energy beside many of their compounds, so one that has been made can seem unstable, most of all where that element is among its competing phases. r²SCAN puts grey tin, the reference for Sn, about 0.1 eV per atom too far below white tin, the metal (against the real difference in Mehl et al., arXiv:2010.07168). So a metal's formation energy can be about 0.1 eV too high for each Sn atom, as our fit to measured intermetallics also finds, with a wide scatter. That changes its energy above the hull only where elemental Sn is a competing phase."], "caution": "Some of these results are doubtful; see the notes after them.", "structure": {"cell": {"a": 4.497, "c": 6.604}, "sites": [["Co", "1a", 0, 0, 0], ["Au", "1d", 0.5, 0.5, 0.5], ["Sn", "4i", 0, 0.5, 0.2306]], "relaxed_in": "r²SCAN", "starting_structure": "a calculated one from the Alexandria database"}, "values": {"log_moment_slope_with_log_volume": null, "hydrostatic_bulk_modulus_GPa": 68.7}, "ground_state": {"method": "r²SCAN", "program": "dft", "energy_above_hull_meV_per_atom": 69, "magnetic_order": "ferromagnetic", "kind_of_order_is_decided_in_this_method": false}, "notes_on_the_results": {"notes": ["With 2% less and more volume (steps of 0.02 in ln V), and the shape and atoms relaxed, in the same magnetic order, the pressure changes by +1.29 and −1.46 GPa, which is a bulk modulus of 68.7 GPa. Each 1% of volume changes a by 0.36% and c by 0.28%.", "The moments are lost when squeezed, so no slope is given. From the squeezed cell to the stretched one, the integral of the spin density's size is 0.000, 0.163 and 0.190 μB per atom.", "Its elastic constants give a hydrostatic bulk modulus of 79.7 GPa instead, so the modulus and any slopes are rough.", "The remaining notes are on the crystal's structure and ground state.", "The magnetic order is undecided, since the lowest states are too close to rank with confidence. DFT often gives a metal weak moments that the real one lacks, so this one's may not be real."]}, "run_times": {"this_property": ["r²SCAN relaxation in a fixed cell, 9 runs (6 atoms, 640 k-points, spin-polarised): from 9 s (1 step) to 20 s (3 steps) on 16 vCPUs (AMD EPYC), summing to 2.1 min."]}}